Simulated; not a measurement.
{"formula": "Pb5GeCl12", "space_group": "C2/m", "property": "electric field gradients and quadrupole couplings", "method": {"name": "r²SCAN+rVV10", "program": "dft", "known_error": "In our tests on 74 crystals, 83 quadrupole couplings of various elements lay typically 10% from the measured ones, and within 25% four times in five, though small ones can be far off."}, "notes": ["The gradients are for atoms at rest. Vzz is the tensor's principal value of largest size. A coupling is the size of eQVzz/h, for the isotope's tabulated quadrupole moment Q (Stone, IAEA, INDC(NDS)-0833, 2021). A site's number counts its element's sites in the structure's order.", "Spin–orbit coupling is left out, which can move the gradients at and beside Pb. In our tests it moved some heavy elements' by next to nothing, and Bi's in Bi₂Se₃ by over half.", "We haven't compared a gradient at Pb1, Pb2 and Pb3 with measurement, so the known error doesn't cover it.", "The remaining notes are on the crystal's structure and ground state.", "Without spin–orbit coupling, the gap in r²SCAN+rVV10 of a halide of Tl or Pb is typically about 10% too narrow.", "With spin–orbit coupling a gap in r²SCAN+rVV10 is usually too narrow, so it needn't be nearer the real one than the gap without."], "caution": "Some of these results are doubtful; see the notes after them.", "values": {"sites": {"Pb1": {"Vzz_1e21_V_per_m2": 9.52, "asymmetry": 0.35}, "Pb2": {"Vzz_1e21_V_per_m2": 9.56, "asymmetry": 0.18}, "Pb3": {"Vzz_1e21_V_per_m2": 13.7, "asymmetry": 0.01}, "Ge": {"Vzz_1e21_V_per_m2": 2.17, "asymmetry": 0.04, "isotope": "73Ge", "quadrupole_coupling_size_MHz": 10.3, "highest_NQR_line_MHz": 1.72}, "Cl1": {"Vzz_1e21_V_per_m2": -3.4, "asymmetry": 0.98, "isotope": "35Cl", "quadrupole_coupling_size_MHz": 6.72, "highest_NQR_line_MHz": 3.86}, "Cl2": {"Vzz_1e21_V_per_m2": -2.41, "asymmetry": 0.2, "Vzz_axis": "at 60° to its shortest bond (to Pb)", "isotope": "35Cl", "quadrupole_coupling_size_MHz": 4.76, "highest_NQR_line_MHz": 2.4}, "Cl3": {"Vzz_1e21_V_per_m2": 3.33, "asymmetry": 1.0, "isotope": "35Cl", "quadrupole_coupling_size_MHz": 6.58, "highest_NQR_line_MHz": 3.8}, "Cl4": {"Vzz_1e21_V_per_m2": -1.09, "asymmetry": 0.42, "Vzz_axis": "at 59° to its shortest bond (to Pb)", "isotope": "35Cl", "quadrupole_coupling_size_MHz": 2.14, "highest_NQR_line_MHz": 1.1}}}, "structure": {"cell": {"a": 7.433, "b": 12.872, "c": 11.353, "beta": 102.62}, "sites": [["Pb", "2a", 0, 0, 0], ["Pb", "4g", 0, 0.3326, 0], ["Pb", "4h", 0, 0.1667, 0.5], ["Ge", "2d", 0, 0.5, 0.5], ["Cl", "4i", 0.2304, 0, 0.6261], ["Cl", "4i", 0.3787, 0, 0.1314], ["Cl", "8j", 0.1981, 0.3441, 0.6265], ["Cl", "8j", 0.1213, 0.1659, 0.8617]], "relaxed_in": "r²SCAN+rVV10", "starting_structure": "a calculated one from the Alexandria database"}, "ground_state": {"method": "r²SCAN+rVV10", "program": "dft", "energy_above_hull_meV_per_atom": 98, "magnetic_order": "none"}, "notes_on_the_results": {"notes": ["By Löwdin's projections, Cl1's p orbital along the axis of Vzz holds 1.86 electrons, and the two across it 1.79 each on average; Cl2's p orbital along the axis of Vzz holds 1.85 electrons, and the two across it 1.79 each on average; Cl3's p orbital along the axis of Vzz holds 1.76 electrons, and the two across it 1.84 each on average. These counts move charge from anions to cations, so they compare only between sites with like neighbours, and to about 0.03 electron. In our tests an imbalance of under 0.2 electron followed the gradient poorly.", "Where the asymmetry is near 1, Vzz's sign and axis say little."]}, "run_times": {"this_property": ["r²SCAN+rVV10 single point with electric field gradients (18 atoms, 75 k-points): 20 s on 16 vCPUs (Intel Xeon).", "r²SCAN+rVV10 single point (18 atoms, 75 k-points): 11 s on 16 vCPUs (AMD EPYC).", "Together these used 8.3 vCPU-minutes."]}}